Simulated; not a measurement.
{"formula": "Ba3Rh2O9", "space_group": "R-3c", "property": "Bader charges", "method": {"name": "r²SCAN, with Bader's analysis of the density", "program": "our DFT code", "known_error": "In our tests on over 100 crystals, our DFT code's and VASP's mean charges of an element differed by 0.01 e in the median, and by about 0.3 e at most, in perchlorates, where our DFT code's match a calculation with all the electrons."}, "notes": ["Sites are numbered by element in the order of the structure's list, and are given only where an element's atoms differ by 0.05 e or more.", "A Bader charge is not an oxidation state: in a salt it's usually smaller, and in an alloy it also counts how the atoms share the space.", "Our own script averages the atoms' charges, and gives any maximum of the density on a bond between two like atoms of a non-metal or metalloid to those atoms.", "The remaining notes are on the crystal's structure and ground state.", "r²SCAN can choose the wrong magnetic order, or give one to a crystal that really has none."], "caution": "The crystal's structure or ground state is in some doubt; see the notes after the results.", "values": {"mean_charges_e": {"Ba": 1.64, "Rh": 1.88, "O": -0.97}, "charges_of_unlike_sites_e": {"O1": -1.07, "O2": -0.91}, "mean_basin_volumes_Å3": {"Ba": 22.2, "Rh": 9.7, "O": 12.7}}, "structure": {"cell": {"a": 10.002, "c": 13.884}, "sites": [["Ba", "18e", 0.3337, 0, 0.25], ["Rh", "12c", 0, 0, 0.1494], ["O", "18e", 0.851, 0, 0.25], ["O", "36f", 0.0007, 0.1625, 0.4132]], "relaxed_in": "r²SCAN", "starting_structure": "a calculated one from the Alexandria database"}, "ground_state": {"method": "r²SCAN", "program": "our DFT code", "energy_above_hull_meV_per_atom": 0, "magnetic_order": "antiferromagnetic"}, "notes_on_the_results": {"notes": ["The remaining notes are on the crystal's structure and ground state.", "Without a U, the gap in r²SCAN of a compound with moments on an open d shell can be several times too narrow.", "The ground state leaves out spin–orbit coupling, which is strong on Rh, and can change or remove the moments, and with them the order and any gap."]}, "run_times": {"this_property": ["Our DFT code, r²SCAN single point with Bader charges (28 atoms, 108 k-points, spin-polarised): 36 s on 16 vCPUs (AMD EPYC)."]}}